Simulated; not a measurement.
{"formula": "Rb3Ru2Cl9", "space_group": "P6_3/mmc", "property": "band gap", "method": {"name": "HSE06, without phonons or spin–orbit coupling, but for the values that name the coupling", "program": "dft", "known_error": "In our tests on 13 compounds of Ru, Rh or Os without moments, to which it gave under 2.3 eV, HSE06's gap was always wider than the measured one, by 0.35 eV on average."}, "notes": ["HSE06's band edges were sought on its k-mesh, at points where the ground state's bands lie at or near their edges, and where its own levels pointed to a narrower gap. So a place that symmetry doesn't fix is usually taken from those bands, and is only rough.", "Coordinates of k are in the reciprocal axes of the conventional cell."], "values": {"band_gap_eV": 1.7, "gap_type": "indirect", "valence_top_at": "M", "conduction_bottom_at": "Γ", "least_direct_gap_eV": 1.84, "least_direct_gap_at": "near k = (0.29, 0, 0)", "band_gap_with_spin_orbit_eV": 1.7}, "structure": {"cell": {"a": 6.962, "c": 16.932}, "sites": [["Rb", "2b", 0, 0, 0.25], ["Rb", "4f", "1/3", "2/3", 0.0719], ["Ru", "4f", "1/3", "2/3", 0.6724], ["Cl", "6h", 0.5007, 0.0014, 0.25], ["Cl", "12k", 0.1751, 0.3502, 0.5925]], "relaxed_in": "r²SCAN+rVV10", "starting_structure": "a calculated one from the Alexandria database"}, "ground_state": {"method": "r²SCAN+rVV10", "program": "dft", "energy_above_hull_meV_per_atom": 0, "band_gap_eV": 0.54, "magnetic_order": "none"}, "notes_on_the_results": {"notes": ["Spin–orbit coupling doesn't change the gap in r²SCAN on this structure, and so is taken not to change HSE06's."]}, "run_times": {"this_property": ["HSE06 single point with band energies (28 atoms, 32 k-points, bands at 3 k-points): 1.9 min on 32 vCPUs (Intel Xeon).", "r²SCAN single point (28 atoms, 32 k-points): 33 s on 4 vCPUs (Intel Xeon).", "r²SCAN single point (28 atoms, 81 k-points): 16 s on 16 vCPUs (Intel Xeon).", "r²SCAN single point with band energies, 2 runs (28 atoms, 50 k-points): 17 s (bands at 18 k-points) and 35 s (bands at 37 k-points) on 16 vCPUs (Intel Xeon).", "r²SCAN+SOC single point with band energies (28 atoms, 32 k-points, with a search for the band edges over many further k-points): 46 s on 16 vCPUs (Intel Xeon).", "Together these used 95 vCPU-minutes.", "Of these, the runs added for a study of the band edges with spin–orbit coupling (methods run: r²SCAN, r²SCAN+SOC) used 33 vCPU-minutes.", "A calculation may also rest on runs that weren't added for it."]}}